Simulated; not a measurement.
{"material": "Al0.67Sc0.33N with Be on 12.5% of the cation sites and compensating vacancies on 4.17% of the N sites, stress-free", "wanted": "its permittivity, stiffness and piezoelectric constants", "series": ["Wurtzites with 6 Be on cation sites and 2 anion vacancies, in a cell of 48 formula units, stress-free: the host changes", "Al0.67Sc0.33N with 6 X on cation sites and 2 anion vacancies, in a cell of 48 formula units, stress-free: the element X changes", "Al0.67Sc0.33N with 3n Be on cation sites and n anion vacancies, in a cell of 48 formula units, stress-free: the number n changes"], "method": "Plane-wave PAW DFT in our DFT code, at 0 K, in a neutral periodic cell of 48 formula units, Al26Sc16Be6N46, with a smooth cutoff centred at 570 eV (510 in HSE06). Structures were searched with the learned potential PET-MAD, and relaxed on the forces of r²SCAN+rVV10. The cations are in one fixed quasi-random arrangement. Vacancies and guest anions are on the lowest sites that a search of the stress-free phase found. The cell's a and c are relaxed, and it keeps its hexagonal shape. Values in r²SCAN, PBEsol, LDA and HSE06 are each relaxed again in that functional, on its own lattice. Gaps are between the last filled and the first empty level on four k-points that include Γ, after a search for lower electronic states. Optical permittivities and Born charges are by perturbation theory, on k-points that our DFT code refines. The ions' harmonic response, the stiffness and the Berry phases are by finite differences on the k-point (¼, ¼, ¼), and in HSE06 on those four points.", "definitions": "Permittivities are relative and at fixed strain, stiffnesses are at fixed field, and piezoelectric constants are the proper ones. All are those of one domain, with no part from moving walls, hopping defects or a change of phase. Axis 3 is c, from a cation to the anion that it bonds along c, and the tensors are averaged about it. d33f = e33/C33 and e31f = e31 − e33·C13/C33 are a clamped film's, kt² = e33²/(e33² + ε₀·ε33·C33), and the sound speed is the longitudinal one at open circuit. The effective polar frequency is that at which one vibration with all the Born charges' strength would give the ions' part of the permittivity. The shifts are means along axis 3, for a field or a strain along it, and linearity is tested only there. Coordinations are Hoppe's effective ones.", "known_errors": ["Mean errors of r²SCAN+rVV10 against measurements at room temperature, with marks that were set beforehand: undoped wurtzites' stiffness, 5% on 15 values (mark 10%); undoped wurtzites' piezoelectric constants, 17% on 6 values (mark 20%); undoped wurtzites' static permittivity, 8% on 5 values (mark 15%); AlScN's stiffness, 5% on 14 values (mark 10%) and 8% on 6 changes with doping (mark 50%); AlScN's piezoelectric constants e, 10% on 11 values (mark 20%) and 22% on 2 changes with doping (mark 50%); AlScN's piezoelectric constants d, 13% on 7 values (mark 30%); d33 in wurtzite alloys other than AlScN, 57% on 4 values (mark 30%), which misses; their gain in d33, 37% on 6 changes with doping (mark 50%); AlN alloys' coupling, 36% on 7 values (mark 30%) and 65% on 2 changes with doping (mark 50%), which misses; AlN alloys' sound speed, 6% on 5 values (mark 7%) and 20% on 3 changes with doping (mark 50%); AlN alloys' static permittivity, 19% on 8 values (mark 20%); wurtzites' optical permittivity, 12% on 11 values (mark 10%) and 37% on 5 changes with doping (mark 50%), which misses.", "For AlN and its alloys alone, the sizes were off by these amounts: static permittivity −35 to +15% (9 values); constants e −13 to +24% (14 values); constants d −22 to +28% (9 values); coupling −4 to +94% (7 values); stiffness −16 to +14% (19 values); optical permittivity −6 to −3% (3 values).", "Most alloys' measured values are films' or resonators', and laboratories differ by up to about half, so that error may not all be the method's. Strained films, GaN's piezoelectric constants and hosts other than AlN, GaN and ZnO weren't checked against measurements.", "Against denser k-meshes, in three alloys, the semilocal permittivities, stiffnesses and e33 moved by 0.2% at most, and the shears' e by under 2%.", "In 8 polar cells VASP, along our DFT code's patterns of shifts, differed on average by 12.6% in the ions' part of ε33, 1.2% in e33 and 0.3% in C33.", "In 12 nitride alloys, the standard deviation between two or three quasi-random arrangements was 0 to 8% in e33, 1 to 12% in d33f and 0 to 5% in ε33."], "phases": {"wurtzite": {"static_permittivity_33": {"r²SCAN+rVV10": 15.32, "r²SCAN": 15.33, "PBEsol": 16.61, "LDA": 16.43, "HSE06": 15.06}, "static_permittivity_11": {"r²SCAN+rVV10": 9.8, "r²SCAN": 9.82, "PBEsol": 10.41, "LDA": 10.24, "HSE06": 9.54}, "optical_permittivity_33": {"r²SCAN+rVV10": 5.38, "r²SCAN": 5.33, "PBEsol": 5.97, "LDA": 5.93, "HSE06": 5.04}, "optical_permittivity_11": {"r²SCAN+rVV10": 5.07, "r²SCAN": 5.04, "PBEsol": 5.54, "LDA": 5.51, "HSE06": 4.78}, "e33_C_per_m2": {"r²SCAN+rVV10": 2.8, "r²SCAN": 2.74, "PBEsol": 3.01, "LDA": 3.14, "HSE06": 2.83}, "e31_C_per_m2": {"r²SCAN+rVV10": -0.55, "r²SCAN": -0.51, "PBEsol": -0.58, "LDA": -0.62, "HSE06": -0.53}, "e15_C_per_m2": {"r²SCAN+rVV10": -0.16, "r²SCAN": -0.15, "PBEsol": -0.16, "LDA": -0.16, "HSE06": -0.15}, "d33_pm_per_V": {"r²SCAN+rVV10": 29.1, "r²SCAN": 27.8, "PBEsol": 40.4, "LDA": 41.8, "HSE06": 30.3}, "d31_pm_per_V": {"r²SCAN+rVV10": -9.8, "r²SCAN": -9.3, "PBEsol": -13.7, "LDA": -14.2, "HSE06": -10.1}, "d15_pm_per_V": {"r²SCAN+rVV10": -1.6, "r²SCAN": -1.5, "PBEsol": -1.7, "LDA": -1.7, "HSE06": -1.5}, "d33f_pm_per_V": {"r²SCAN+rVV10": 15.76, "r²SCAN": 15.43, "PBEsol": 19.43, "LDA": 19.55, "HSE06": 16.28}, "e31f_C_per_m2": {"r²SCAN+rVV10": -2.44, "r²SCAN": -2.33, "PBEsol": -2.89, "LDA": -3.09, "HSE06": -2.49}, "thickness_coupling_kt2_percent": {"r²SCAN+rVV10": 24.5, "r²SCAN": 23.8, "PBEsol": 28.5, "LDA": 29.7, "HSE06": 25.7}, "C33_GPa": {"r²SCAN+rVV10": 178, "r²SCAN": 178, "PBEsol": 155, "LDA": 161, "HSE06": 174}, "C11_GPa": {"r²SCAN+rVV10": 271, "r²SCAN": 271, "PBEsol": 256, "LDA": 269, "HSE06": 274}, "C12_GPa": {"r²SCAN+rVV10": 141, "r²SCAN": 137, "PBEsol": 138, "LDA": 147, "HSE06": 139}, "C13_GPa": {"r²SCAN+rVV10": 120, "r²SCAN": 118, "PBEsol": 119, "LDA": 126, "HSE06": 121}, "C44_GPa": {"r²SCAN+rVV10": 96, "r²SCAN": 96, "PBEsol": 92, "LDA": 97, "HSE06": 99}, "sound_speed_along_c_km_per_s": {"r²SCAN+rVV10": 8.49, "r²SCAN": 8.48, "PBEsol": 8.15, "LDA": 8.25, "HSE06": 8.48}, "gap_eV": {"r²SCAN+rVV10": 1.78, "r²SCAN": 1.85, "PBEsol": 1.42, "LDA": 1.39, "HSE06": 2.57}, "lattice_constants_A": {"r²SCAN+rVV10": [3.272, 4.854], "r²SCAN": [3.274, 4.875], "PBEsol": [3.28, 4.817], "LDA": [3.258, 4.757], "HSE06": [3.274, 4.85]}, "what_explains_them_in_r²SCAN+rVV10": {"c_over_a": 1.484, "mean_u": 0.4147, "least_and_most_buckling_of_a_column_A": [-0.07, 0.68], "volume_per_cation_site_A3": 22.5, "density_g_per_cm3": 3.259, "by_element": {"Al": {"coordination": 3.9, "bond_A": 1.896, "bader_charge_e": 2.49, "born_charge_11_33_e": [2.58, 2.76], "shift_against_N_pm_per_MV_per_cm": 0.33, "shift_against_N_pm_per_percent_of_strain": 1.28}, "Sc": {"coordination": 4.0, "bond_A": 2.086, "bader_charge_e": 1.88, "born_charge_11_33_e": [3.05, 3.27], "shift_against_N_pm_per_MV_per_cm": 0.58, "shift_against_N_pm_per_percent_of_strain": 2.21}, "Be": {"coordination": 3.1, "bond_A": 1.731, "bader_charge_e": 1.72, "born_charge_11_33_e": [1.72, 1.87], "shift_against_N_pm_per_MV_per_cm": 0.35, "shift_against_N_pm_per_percent_of_strain": 0.47}, "N": {"coordination": 3.6, "bond_A": 1.906, "bader_charge_e": -2.29, "born_charge_11_33_e": [-2.74, -2.94]}}, "largest_shear_stress_that_the_held_shape_leaves_GPa": 1.5, "vacancies'_and_guest_anions'_sites": [{"what": "anion vacancy", "bonded_sites": ["Al", "Al", "Be", "Be"], "nearest_dopant_A": 2.0, "nearest_vacancy_A": 4.5}, {"what": "anion vacancy", "bonded_sites": ["Al", "Al", "Be", "Sc"], "nearest_dopant_A": 2.0, "nearest_vacancy_A": 4.5}], "effective_polar_frequency_11_33_per_cm": [599, 441], "ions'_part_of_the_permittivity_33": {"linear": 9.95, "between fields of ±1 MV/cm": 9.93}, "with_the_ions_clamped": {"e33_C_per_m2": -0.36, "C33_GPa": 344}, "ions'_part_of_e33_C_per_m2": {"linear": 3.16, "between strains of ±0.5%": 3.17}}}}, "changes": {"from": "AlN with Sc on 33.3% of the cation sites, stress-free", "the wurtzite phase's static permittivity along c": {"r²SCAN+rVV10": 2.39, "r²SCAN": 2.44, "PBEsol": 2.7, "LDA": 2.67, "HSE06": 2.28, "methods_agree_on_the_sign": "yes"}, "the wurtzite phase's e33, in C/m²": {"r²SCAN+rVV10": 0.28, "r²SCAN": 0.33, "PBEsol": 0.32, "LDA": 0.29, "HSE06": 0.3, "methods_agree_on_the_sign": "yes"}, "the wurtzite phase's d33 with its plane clamped, in pm/V": {"r²SCAN+rVV10": 3.7, "r²SCAN": 4.11, "PBEsol": 4.91, "LDA": 4.26, "HSE06": 4.11, "methods_agree_on_the_sign": "yes"}, "the wurtzite phase's thickness coupling kt², in %": {"r²SCAN+rVV10": 3.5, "r²SCAN": 4.5, "PBEsol": 4.5, "LDA": 3.3, "HSE06": 4.3, "methods_agree_on_the_sign": "yes"}, "the wurtzite phase's C33, in GPa": {"r²SCAN+rVV10": -31, "r²SCAN": -35, "PBEsol": -30, "LDA": -26, "HSE06": -34, "methods_agree_on_the_sign": "yes"}}, "r²SCAN+rVV10_structure_of_the_wurtzite_phase": {"cell_A": [[9.815, 0.0, 0.0], [0.0, 11.333, 0.0], [0.0, 0.0, 9.708]], "fractional_positions": {"Al": "0.0032 0.0123 0.0078; 0.1675 0.2424 0.0036; 0.0038 0.1616 0.2649; 0.9981 0.0117 0.5072; 0.9967 0.1821 0.7545; 0.1601 0.9229 0.2553; 0.9866 0.5069 0.4407; 0.9898 0.6902 0.7167; 0.1635 0.9289 0.7537; 0.3388 0.1674 0.2734; 0.5081 0.4090 0.2646; 0.5196 0.2468 0.5075; 0.3431 0.4947 0.0121; 0.4706 0.7610 0.0160; 0.5137 0.9181 0.2626; 0.5066 0.7487 0.5076; 0.5102 0.9120 0.7471; 0.8361 0.2411 0.0042; 0.6745 0.1593 0.2631; 0.6808 0.9952 0.5057; 0.8363 0.2536 0.5117; 0.6756 0.1664 0.7516; 0.8446 0.9130 0.2607; 0.6853 0.4918 0.5119; 0.6816 0.6668 0.6835; 0.8419 0.9315 0.7480", "Sc": "0.1634 0.4047 0.2385; 0.9941 0.4943 0.9938; 0.1480 0.7535 0.9925; 0.1489 0.7540 0.4871; 0.3370 0.0053 0.9957; 0.5016 0.2525 0.9950; 0.3403 0.9959 0.4896; 0.3254 0.1747 0.7159; 0.5115 0.4260 0.7460; 0.3319 0.6659 0.2488; 0.3225 0.4833 0.4994; 0.3284 0.6670 0.7434; 0.6780 0.9979 0.0010; 0.8241 0.4085 0.2316; 0.8261 0.7519 0.9646; 0.6837 0.6663 0.2646", "Be": "0.1169 0.2781 0.5275; 0.2021 0.3932 0.7827; 0.9920 0.6797 0.2163; 0.7915 0.3938 0.7850; 0.6580 0.4573 0.0234; 0.8378 0.7607 0.5216", "N": "0.9996 0.0023 0.2024; 0.1716 0.2254 0.1982; 0.9980 0.1751 0.4590; 0.1379 0.4109 0.4468; 0.0034 0.0153 0.7007; 0.1443 0.2751 0.6998; 0.0014 0.1721 0.9494; 0.1809 0.4085 0.9651; 0.9924 0.5263 0.2157; 0.1444 0.7549 0.2189; 0.9738 0.6533 0.5234; 0.1506 0.9299 0.4471; 0.1563 0.7684 0.7112; 0.9904 0.6536 0.9076; 0.1574 0.9293 0.9506; 0.3421 0.9969 0.2245; 0.5080 0.2442 0.2157; 0.3520 0.1754 0.4692; 0.5228 0.4114 0.4634; 0.3397 0.9867 0.7092; 0.5191 0.2488 0.7051; 0.3247 0.1737 0.9365; 0.5081 0.4311 0.9570; 0.3468 0.4869 0.2149; 0.5119 0.7595 0.1980; 0.3413 0.6703 0.4673; 0.5250 0.9056 0.4551; 0.3141 0.4883 0.7129; 0.5168 0.7472 0.7043; 0.3334 0.6608 0.9738; 0.5095 0.9004 0.9414; 0.6758 0.9963 0.2150; 0.8381 0.2290 0.1976; 0.6797 0.1613 0.4580; 0.8326 0.4115 0.4442; 0.6723 0.0023 0.7041; 0.8298 0.2599 0.7079; 0.6785 0.1670 0.9448; 0.8110 0.4048 0.9635; 0.6515 0.4992 0.1887; 0.8486 0.7559 0.1825; 0.6757 0.6638 0.4816; 0.8434 0.9103 0.4586; 0.7027 0.5045 0.7069; 0.8230 0.7689 0.7155; 0.8573 0.9242 0.9415"}}, "run_times": ["one phase's search with PET-MAD, and its r²SCAN+rVV10 relaxations in our DFT code, 2 runs (94 atoms): 797 to 3,728 s each on 8 vCPUs (AMD EPYC, Intel Xeon).", "r²SCAN+rVV10 relaxations and responses to fields and strains, for 1 phase, in our DFT code (94 atoms): 1,458 s on 16 vCPUs (Intel Xeon).", "the phases relaxed again in r²SCAN, in our DFT code, with steps from PET-MAD (94 atoms): 72 s on 8 vCPUs (AMD EPYC 9755).", "r²SCAN relaxations and responses to fields and strains, for 1 phase, in our DFT code (94 atoms): 614 s on 16 vCPUs (Intel Xeon).", "the phases relaxed again in PBEsol, in our DFT code, with steps from PET-MAD (94 atoms): 52 s on 8 vCPUs (Intel Xeon).", "PBEsol relaxations and responses to fields and strains, for 1 phase, in our DFT code (94 atoms): 491 s on 16 vCPUs (Intel Xeon).", "the phases relaxed again in LDA, in our DFT code, with steps from PET-MAD (94 atoms): 68 s on 8 vCPUs (AMD EPYC).", "LDA relaxations and responses to fields and strains, for 1 phase, in our DFT code (94 atoms): 431 s on 16 vCPUs (Intel Xeon 6975P-C).", "HSE06 relaxations and responses to fields and strains, for 1 phase, in our DFT code (94 atoms): 6,768 s on 16 vCPUs (AMD EPYC)."]}